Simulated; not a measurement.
{"formula": "WFeB4", "space_group": "P-6m2", "property": "Bader charges", "method": {"name": "r²SCAN, with Bader's analysis of the density", "program": "our DFT code", "known_error": "In our tests on over 100 crystals, our DFT code's and VASP's mean charges of an element differed by 0.01 e in the median, and by about 0.3 e at most, in perchlorates, where our DFT code's match a calculation with all the electrons."}, "notes": ["Sites are numbered by element in the order of the structure's list, and are given only where an element's atoms differ by 0.05 e or more.", "A Bader charge is not an oxidation state: in a salt it's usually smaller, and in an alloy it also counts how the atoms share the space.", "Our own script averages the atoms' charges, and gives any maximum of the density on a bond between two like atoms of a non-metal or metalloid to those atoms.", "Electrons between the atoms, as in an electride, count as an atom's unless the density has a maximum there.", "The values leave out spin–orbit coupling.", "The remaining notes are on the crystal's structure and ground state.", "r²SCAN puts the magnetic metals Cr, Fe and Co too low in energy beside many of their compounds, so one that has been made can seem unstable, most of all where that element is among its competing phases.", "r²SCAN can give a metal moments that are too large, or that the real one lacks, and can choose the wrong order."], "structure": {"cell": {"a": 2.887, "c": 7.256}, "sites": [["W", "1a", 0, 0, 0], ["Fe", "1d", "1/3", "2/3", 0.5], ["B", "2g", 0, 0, 0.31], ["B", "2h", "1/3", "2/3", 0.2202]], "relaxed_in": "r²SCAN", "starting_structure": "a guess, made by putting other elements into another crystal's structure, and relaxing or resizing it with learned potentials"}, "values": {"mean_charges_e": {"W": 0.98, "Fe": 0.5, "B": -0.37}, "charges_of_unlike_sites_e": {"B1": -0.28, "B2": -0.46}, "mean_basin_volumes_Å3": {"W": 12.6, "Fe": 9.7, "B": 7.5}}, "ground_state": {"method": "r²SCAN", "program": "our DFT code", "energy_above_hull_meV_per_atom": 113, "magnetic_order": "antiferromagnetic"}, "run_times": {"this_property": ["Our DFT code, r²SCAN single point with Bader charges (12 atoms, 1,156 k-points, spin-polarised): 21 s on 16 vCPUs (AMD EPYC)."]}}